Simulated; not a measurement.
{"formula": "TbNiSb", "space_group": "F-43m", "property": "quasiparticle band gap", "method": {"name": "G₀W₀ from r²SCAN with our DFT code's correction for the incomplete basis, without phonons or spin–orbit coupling, but for the values that name the coupling", "program": "Our DFT code, with the basis correction from", "known_error": "In our tests on 9 compounds of Fe, Co or Ni, G₀W₀ from r²SCAN with the basis correction and the self-energy's diagonal alone missed 9 measured band gaps by 0.3 eV on average (by 35% in the median) and by 0.4 at worst, and was too wide in 8 and too narrow in 1. Spin–orbit coupling was included in 7 of those tests."}, "notes": ["If the gap lies between d levels of Ni, it is among the least sure in GW, and can change by over 0.5 eV with the functional that GW starts from.", "Spin–orbit coupling on Sb can narrow the gap by tenths of an eV or more where its p or d states form a band edge, above all a degenerate one.", "Coordinates of k are in the reciprocal axes of the conventional cell.", "The remaining notes are on the crystal's structure and ground state.", "Tb is calculated as trivalent, with its 4f electrons held in the core, so their moment and levels are left out. Its PAW file is pslibrary's, regenerated with an added f projector that was set by agreement with VASP.", "The ground state's values with spin–orbit coupling are our DFT code's without it, plus the changes that VASP finds in r²SCAN, since our DFT code can't add it with our PAW files that hold 4f electrons in the core."], "caution": "The crystal's structure or ground state is in some doubt; see the notes after the results.", "values": {"band_gap_eV": 0.59, "gap_type": "indirect", "valence_top_at": "Γ", "conduction_bottom_at": "X", "least_direct_gap_eV": 1.45, "least_direct_gap_at": "near k = (0.14, 0.05, 0.01)", "numerical_error_eV": 0.25, "quasiparticle_weight_at_valence_top": 0.77, "quasiparticle_weight_at_conduction_bottom": 0.71, "gap_between_the_same_states_in_r²SCAN_eV": 0.43, "gap_between_the_same_states_with_bare_exchange_eV": null, "band_gap_with_spin_orbit_eV": 0.57, "least_direct_gap_with_spin_orbit_eV": 1.37}, "structure": {"cell": {"a": 6.333}, "sites": [["Tb", "4a", 0, 0, 0], ["Ni", "4c", 0.25, 0.25, 0.25], ["Sb", "4b", 0.5, 0.5, 0.5]], "relaxed_in": "r²SCAN", "starting_structure": "a measured one from the Crystallography Open Database"}, "ground_state": {"method": "r²SCAN", "program": "our DFT code", "energy_above_hull_meV_per_atom": 0, "band_gap_eV": 0.43, "band_gap_with_spin_orbit_eV": 0.42, "magnetic_order_without_4f_moments": "none"}, "notes_on_the_results": {"notes": ["On 343 k-points, with the screening and the empty bands cut off at 100 eV, G₀W₀'s gap is an unconverged 0.98 eV between the final edge states. Extrapolating the mesh, from 128 and 343 points, changes that by 0.00 eV. Our DFT code's own correction for the incomplete basis, taken from two further runs on that finer mesh, one without it and one with it and with the program's own choice of bands and screening cutoff, changes it by −0.39 eV. An edge lies between the mesh's points, where the correction is interpolated. The numerical error is about ±0.25 eV, mostly from the basis. The basis's share of that error isn't measured for this crystal, but is taken as 40% of the correction, and at least 0.25 eV.", "An edge lies at a k-point that only the coarser mesh has, so the gap with bare exchange isn't given.", "The compact d levels of Ni converge very slowly with the basis in GW, so where they form a band edge, the gap rests on our DFT code's correction for that basis, and may be off by a few tenths of an eV.", "The 4f electrons of Tb are held in the core, so this is the gap between the other bands, and any 4f level inside it is missed.", "The gap with spin–orbit coupling is G₀W₀'s, less the 0.02 eV that the coupling takes from the gap in VASP's r²SCAN on this structure. That is only an estimate. The least direct gap with it is estimated in the same way. The coupling can't be added in our DFT code, since our PAW files with 4f electrons in the core are only scalar-relativistic.", "As is usual, this G₀W₀ takes only the self-energy's diagonal, and linearises the quasiparticle equation. The weights Z are from the runs without the basis correction.", "Our DFT code gives the quasiparticle levels and their correction for the basis, and our own scripts extrapolate them in k-points and interpolate them onto a denser mesh of k-points.", "The remaining notes are on the crystal's structure and ground state.", "Learned potentials relaxed some other structures of this formula and put them higher, and DFT didn't calculate them, so one may still be lower."]}, "run_times": {"this_property": ["Our DFT code, G₀W₀@r²SCAN quasiparticle energies with their ground state, 2 runs (3 atoms, 166 bands, 100 eV screening cutoff): 13 s (128 k-points) and 28 s (7×7×7 k-mesh) on 4 vCPUs (Intel Xeon).", "Our DFT code, r²SCAN single point with band energies (3 atoms, 7×7×7 k-mesh, bands at 24 k-points): 8 s on 4 vCPUs (Intel Xeon).", "Our DFT code, G₀W₀@r²SCAN quasiparticle energies without the basis correction, with their ground state (3 atoms, 7×7×7 k-mesh, 166 bands, 100 eV screening cutoff): 53 s on 4 vCPUs (Intel Xeon).", "Our DFT code, G₀W₀@r²SCAN quasiparticle energies with the basis correction, with their ground state (3 atoms, 7×7×7 k-mesh, 121 bands, 100 eV screening cutoff): 55 s on 4 vCPUs (Intel Xeon).", "Together these used 10 vCPU-minutes."]}}